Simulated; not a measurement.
{"formula": "EuSc3S6", "space_group": "P2_1/m", "property": "relaxed structure and formation energy", "method": {"name": "r²SCAN", "program": "dft", "known_error": "On compounds other than oxides and halides in our tests, it missed measured formation enthalpies by 0.06 eV per atom and volumes by 1.6% on average. Its competing phases and elements may have used any of our builds. Put on one zero, their energies agreed within 0.13 meV per atom in nine of ten, but about one magnetic run in fifty ended in another state."}, "notes": ["A learned potential took the relaxation's first steps, and DFT finished it. No distortion of lower symmetry was looked for, except any that an order of spins or orbitals brings, so the crystal may be unstable against one.", "The hull is built from a list of measured and predicted phases of these elements, in the same method. Most of those were relaxed by a learned potential and then loosely by DFT, which in a few left the potential's cell as it was.", "In our tests the cohesive energies of 22 transition metals missed by 0.4 eV per atom on average, and a compound carries its elements' errors in proportion.", "A label such as Sc1 counts that element's sites, in the structure's order.", "Our list of phases has no other structure of this formula, so none was compared.", "r²SCAN can make the volume of a compound of divalent Eu 5% too small.", "r²SCAN can choose the wrong magnetic order in a metal."], "caution": "Some of these results are doubtful; see the notes after them.", "structure": {"cell": {"a": 10.686, "b": 3.793, "c": 10.877, "beta": 109.45}, "sites": [["Eu", "2e", 0.0512, 0.25, 0.1971], ["Sc", "2e", 0.1593, 0.25, 0.5876], ["Sc", "2e", 0.4449, 0.25, 0.3369], ["Sc", "2e", 0.6815, 0.25, -0.0017], ["S", "2e", 0.1272, 0.25, 0.9641], ["S", "2e", 0.391, 0.25, 0.5567], ["S", "2e", 0.474, 0.25, 0.1129], ["S", "2e", 0.7257, 0.25, 0.7656], ["S", "2e", 0.7934, 0.25, 0.2501], ["S", "2e", 0.9188, 0.25, 0.5868]], "relaxed_in": "r²SCAN", "before_relaxation": {"source": "a guess, made by putting other elements into a known structure and scaling its cell", "space_group": "P2_1/m", "cell": {"a": 10.669, "b": 3.819, "c": 10.905, "beta": 108.83}, "sites": [["Eu", "2e", 0.0508, 0.25, 0.1962], ["Sc", "2e", 0.1614, 0.25, 0.5883], ["Sc", "2e", 0.4444, 0.25, 0.3342], ["Sc", "2e", 0.6787, 0.25, 0.0001], ["S", "2e", 0.1224, 0.25, 0.9651], ["S", "2e", 0.3926, 0.25, 0.5573], ["S", "2e", 0.4782, 0.25, 0.1123], ["S", "2e", 0.7295, 0.25, 0.769], ["S", "2e", 0.8013, 0.25, 0.2506], ["S", "2e", 0.9182, 0.25, 0.5905]]}}, "values": {"formation_energy_eV_per_atom": -2.117, "energy_above_hull_meV_per_atom": 53, "cohesive_energy_eV_per_atom": 5.32, "band_gap_eV": 0.0, "states_at_fermi_level_per_eV_per_atom": 0.41, "unenhanced_sommerfeld_coefficient_mJ_per_K2_per_mol_of_atoms": 0.97, "density_g_per_cm3": 3.83, "volume_Å3_per_atom": 20.78, "magnetic_order": "antiferromagnetic", "kind_of_order_is_decided_in_this_method": false, "net_moment_μB_per_formula_unit": 0.0, "dimensions_of_bonding": 3, "is_polar": false, "nearest_neighbours_Å": {"Sc–S": 2.52, "Eu–S": 2.84}, "neighbours": {"Eu": "8 S at 2.84 to 3.00 Å", "Sc1 and Sc2": "6 S at 2.52 to 2.64 Å [ScS₆ octahedron, angles 83 to 98°]", "Sc3": "7 S at 2.55 to 2.88 Å", "S1": "2 Sc at 2.72 Å and 3 Eu (2 at 2.84 and 1 at 2.91 Å)", "S2": "4 Sc (2 at 2.58, 1 at 2.61 and 1 at 2.64 Å)", "S3": "4 Sc (2 at 2.55, 1 at 2.56 and 1 at 2.88 Å)", "S4": "3 Sc (2 at 2.61 and 1 at 2.72 Å) and 2 Eu at 2.97 Å", "S5": "3 Sc (2 at 2.52 and 1 at 2.60 Å) and 1 Eu at 3.00 Å", "S6": "3 Sc (1 at 2.57 and 2 at 2.61 Å) and 2 Eu at 2.95 Å"}, "shortest_distances_of_other_pairs_Å": {"Eu–Eu": 3.79, "Sc–Sc": 3.79, "Eu–Sc": 3.82}, "lowest_mixture_of_other_formulas": [{"formula": "EuSc2S4", "space_group": "Pnma", "share_of_atoms": 0.7, "formation_energy_eV_per_atom": -2.314, "structure_is_by_analogy": true}, {"formula": "Sc2S3", "space_group": "Fddd", "share_of_atoms": 0.25, "formation_energy_eV_per_atom": -2.197, "structure_is_from": "the Materials Project"}, {"formula": "S", "share_of_atoms": 0.05}], "energy_above_that_mixture_meV_per_atom": 53}, "notes_on_the_results": {"notes": ["The states at the Fermi level are averaged over about 0.1 eV. Its bands overlap so little that this average may be what gives it most of them, so they and the Sommerfeld coefficient are only rough.", "Through its 8 S, Eu shares faces with 2 Eu and 1 Sc, edges with 2 Eu and 6 Sc, and corners with 6 Sc. Through its 6 S, Sc1 shares edges with 3 Eu and 4 Sc, and corners with 2 Eu and 5 Sc (Sc–S–Sc 118 to 131°). Through its 6 S, Sc2 shares edges with 1 Eu and 6 Sc, and corners with 2 Eu and 4 Sc (Sc–S–Sc 118 to 140°). Through its 7 S, Sc3 shares a face with 1 Eu, edges with 2 Eu and 6 Sc, and corners with 2 Eu and 3 Sc.", "The formation energy is relative to distorted bcc Eu (antiferromagnetic in r²SCAN), hcp Sc (ferromagnetic in r²SCAN, unlike the real metal; the moments lower that metal by about 40 meV per Sc atom) and orthorhombic S₈.", "The magnetic order is undecided, since the lowest states are too close to rank with confidence.", "Any gap is under 0.05 eV, as the valence and conduction bands touch or nearly do. r²SCAN puts europium's filled 4f states too high, which often closes a gap. In that functional the crystal's electrons nearly fill whole bands, so the real one may well be a semiconductor."]}, "run_times": {"relaxation_and_ground_state": ["The learned potential PET-OMat, first guess at the structure, which DFT may not use (20 atoms): 8 s on 4 vCPUs (AMD EPYC).", "r²SCAN single point (20 atoms, 24 k-points, spin-polarised): 51 s on 4 vCPUs (Intel Xeon).", "r²SCAN single point, 14 runs (spin-polarised): from 22 s (20 atoms, 120 k-points, light settings) to 1.7 min (40 atoms, 120 k-points) on 16 vCPUs (Intel Xeon), summing to 12 min.", "r²SCAN relaxation (20 atoms, 90 k-points, spin-polarised, 6 steps): 42 s on 16 vCPUs (Intel Xeon).", "r²SCAN single point with band energies (40 atoms, 120 k-points, bands at 164 k-points, spin-polarised): 7.2 min on 16 vCPUs (Intel Xeon).", "Together these used 5.3 vCPU-hours."]}}